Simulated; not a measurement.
{"formula": "YCd3P3", "space_group": "P6_3/mmc", "property": "relaxed structure and formation energy", "method": {"name": "r²SCAN", "program": "dft", "known_error": "On compounds other than oxides and halides in our tests, it missed measured formation enthalpies by 0.06 eV per atom and volumes by 1.6% on average. Its competing phases and elements may have used any of our builds. Put on one zero, their energies agreed within 0.13 meV per atom in nine of ten, but about one magnetic run in fifty ended in another state."}, "notes": ["A learned potential took the relaxation's first steps, and DFT finished it. No distortion of lower symmetry was looked for, except any that an order of spins or orbitals brings, so the crystal may be unstable against one.", "The hull is built from a list of measured and predicted phases of these elements, in the same method. Most of those were relaxed by a learned potential and then loosely by DFT, which in a few left the potential's cell as it was.", "In our tests the cohesive energies of 22 transition metals missed by 0.4 eV per atom on average, and a compound carries its elements' errors in proportion.", "A label such as Cd1 counts that element's sites, in the structure's order.", "The formation energy is relative to hcp Y (ferromagnetic in r²SCAN, unlike the real metal; the moments lower that metal by about 40 meV per Y atom), hcp Cd and black P (measured enthalpies usually start from red P or else from white P, which lies higher).", "Our list of phases has no other structure of this formula, so none was compared."], "structure": {"cell": {"a": 4.234, "c": 20.951}, "sites": [["Y", "2a", 0, 0, 0], ["Cd", "2c", "1/3", "2/3", 0.25], ["Cd", "4f", "1/3", "2/3", 0.6261], ["P", "2d", "1/3", "2/3", 0.75], ["P", "4f", "1/3", "2/3", 0.0746]], "relaxed_in": "r²SCAN", "before_relaxation": {"source": "a guess, made by putting other elements into another crystal's structure, and relaxing or resizing it with learned potentials", "space_group": "P6_3/mmc", "cell": {"a": 4.236, "c": 20.903}, "sites": [["Y", "2a", 0, 0, 0], ["Cd", "2c", "1/3", "2/3", 0.25], ["Cd", "4f", "1/3", "2/3", 0.6252], ["P", "2d", "1/3", "2/3", 0.75], ["P", "4f", "1/3", "2/3", 0.075]]}}, "values": {"formation_energy_eV_per_atom": -0.619, "energy_above_hull_meV_per_atom": 23, "cohesive_energy_eV_per_atom": 3.12, "band_gap_eV": 0.89, "gap_is_direct": false, "least_direct_gap_eV": 1.19, "density_g_per_cm3": 5.3, "volume_Å3_per_atom": 23.24, "magnetic_order": "none", "dimensions_of_bonding": 3, "is_polar": false, "nearest_neighbours_Å": {"Cd–P": 2.44, "Y–P": 2.9}, "neighbours": {"Y": "6 P at 2.90 Å [YP₆ octahedron, angles 86 to 94°]", "Cd1": "3 P at 2.44 Å [CdP₃ trigonal plane]", "Cd2": "4 P (1 at 2.60 and 3 at 2.67 Å) [CdP₄ tetrahedron, angles 105 to 114°]", "P1": "5 Cd (3 at 2.44 and 2 at 2.60 Å)", "P2": "3 Cd at 2.67 Å and 3 Y at 2.90 Å"}, "shortest_distances_of_other_pairs_Å": {"Cd–Cd": 3.57, "Y–Cd": 3.6}, "lowest_mixture_of_other_formulas": [{"formula": "Cd3P2", "space_group": "P4_2/nmc", "share_of_atoms": 0.714, "formation_energy_eV_per_atom": -0.15, "structure_is_from": "the Materials Project"}, {"formula": "YP", "space_group": "Fm-3m", "share_of_atoms": 0.286, "formation_energy_eV_per_atom": -1.872, "structure_is_from": "the Materials Project"}], "energy_above_that_mixture_meV_per_atom": 23}, "notes_on_the_results": {"notes": ["Through its 6 P, Y shares edges with 6 Y and 6 Cd, and corners with 6 Cd. Through its 3 P, Cd1 shares corners with 12 Cd (Cd–P–Cd 90 to 120°). Through its 4 P, Cd2 shares edges with 3 Y, and corners with 3 Y and 10 Cd (Cd–P–Cd 90 to 180°).", "The relaxed crystal is itself among the listed phases, one built by analogy with a form of PrCd₃P₃.", "No moments survive from a start with parallel spins.", "The band gap is indirect, from Γ to M. The least direct gap lies at Γ.", "At its size, the gap in r²SCAN is typically 20 to 40% too narrow, by our tests, and can be under half the real one."]}, "run_times": {"relaxation_and_ground_state": ["The learned potential PET-MAD, first guess at the structure, which DFT may not use (14 atoms): 8 s on 4 vCPUs (AMD EPYC).", "r²SCAN single point, 3 runs (14 atoms): from 23 s (54 k-points, spin-polarised) to 23 s (162 k-points) on 4 vCPUs (Intel Xeon), summing to 69 s.", "r²SCAN relaxation (14 atoms, 98 k-points, 5 steps): 15 s on 16 vCPUs (Intel Xeon).", "r²SCAN single point with band energies (14 atoms, 128 k-points, bands at 67 k-points): 15 s on 16 vCPUs (Intel Xeon).", "r²SCAN single point with band energies (14 atoms, 128 k-points, bands at 19 k-points): 24 s on 4 vCPUs (Intel Xeon).", "Together these used 15 vCPU-minutes."]}}